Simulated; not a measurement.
{"formula": "Gd2O2IBr", "space_group": "P4mm", "property": "magnetic ordering temperature, exchange couplings and magnons", "method": {"name": "r²SCAN+rVV10 fit to collinear orders' energies, with a classical Monte Carlo", "program": "The DFT code and UppASD 6.0.2", "known_error": "Our tests had too few crystals with such spins to give its error."}, "notes": ["These values belong to the calculated collinear order, which may well not be the real one, and another order would have others.", "The couplings are from the energies of collinear orders, with the relaxed crystal held. 16 runs were made, in cells of up to 24 atoms. The k-meshes have 16 to 64 points.", "The Curie–Weiss temperature is much rougher than an ordering temperature, and can have the wrong sign where couplings compete.", "A coupling's neighbours are the number of such pairs that an atom of its first site has, on average.", "With the same couplings, quantum spins S would have mean-field and Curie–Weiss temperatures (S + 1)/S times as large as these classical ones.", "The model leaves out the spins' dipolar energy, which matters where they order at a few kelvin.", "An element's sites are numbered as they come in the structure.", "The values leave out spin–orbit coupling.", "The remaining notes are on the crystal's structure and ground state.", "The gap in r²SCAN+rVV10 is typically 20 to 30% too narrow, by our tests.", "With spin–orbit coupling a gap in r²SCAN+rVV10 is usually too narrow, so it needn't be nearer the real one than the gap without.", "r²SCAN+rVV10 can choose the wrong magnetic order, or give one to a crystal that really has none."], "caution": "Some of these results are doubtful; see the notes after them.", "values": {"curie_temperature_K": 2.1, "mean_field_temperature_K": 12, "curie_weiss_temperature_K": -27, "model_keeps_the_order": true, "magnon_bandwidth_meV": 0.91, "mean_spins_with_what_they_induce_μB": {"Gd1": 7.0, "Gd2": 7.0}, "chief_couplings": [{"pair": "Gd1–Gd2", "distance_Å": 3.59, "neighbours": 4, "spins": "opposed", "J_meV": -1.25}, {"pair": "Gd1–Gd2", "distance_Å": 6.61, "neighbours": 8, "spins": "opposed", "J_meV": 0.01}, {"pair": "Gd1–Gd1", "distance_Å": 3.92, "neighbours": 4, "spins": "parallel", "J_meV": -0.38}, {"pair": "Gd1–Gd1", "distance_Å": 5.55, "neighbours": 4, "spins": "parallel", "J_meV": -0.03}, {"pair": "Gd2–Gd2", "distance_Å": 3.92, "neighbours": 4, "spins": "parallel", "J_meV": -0.54}]}, "structure": {"cell": {"a": 3.922, "c": 8.688}, "sites": [["Gd", "1a", 0, 0, 0], ["Gd", "1b", 0.5, 0.5, 0.2627], ["O", "2c", 0.5, 0, 0.1321], ["I", "1a", 0, 0, 0.4798], ["Br", "1b", 0.5, 0.5, 0.817]], "relaxed_in": "r²SCAN+rVV10", "starting_structure": "a calculated one, made by putting other elements into a structure from the Materials Project or the Crystallography Open Database and relaxing it with the learned potential PET-OMat"}, "ground_state": {"method": "r²SCAN+rVV10", "program": "dft", "energy_above_hull_meV_per_atom": 5, "magnetic_order": "ferrimagnetic", "kind_of_order_is_decided_in_this_method": false}, "notes_on_the_results": {"notes": ["They are fitted to E = −Σ J e·e over pairs of unit vectors, so a positive J favours parallel spins. There are 7 couplings, out to 7.0 Å, which take in those of longer bonds. Of the couplings, 2 are too small to tell from none, and taken as none. The fit misses the energies by 0.01 meV per spin, where those energies span 5.0 meV per spin.", "All of one atom's couplings add up to: Gd1 +3.30, Gd2 +2.79 meV. In such a sum each counts as positive where it favours this order. In the model, parallel spins lie 4.9 meV per spin above this order, with the structure held.", "In the model this order is stable against every small turn, so no spiral, canting or other order lies lower.", "In one direction its order has next to no stiffness, since its layers or chains are hardly coupled or since couplings cancel, and a lone layer or chain of such spins never quite orders. So the Monte Carlo's figure is only an estimate: the temperature at which the order spreads across the finite sample that was simulated, or across one of its layers. Whether and where the real crystal orders would depend on its anisotropy and on quantum fluctuations, which are left out. Couplings that oppose this order cancel 39% of those that favour it. The Monte Carlo's figure is sensitive to errors in that share.", "The magnons are from linear spin-wave theory without anisotropy, and long waves travel at 0.18 km/s in the fastest direction. The long waves' speed in the slowest direction couldn't be settled.", "The remaining notes are on the crystal's structure and ground state.", "The magnetic order is undecided, since the lowest states are too close to rank with confidence. Its opposed Gd moments are equal, as in an antiferromagnet, and it counts as ferrimagnetic only because no symmetry relates their sites."]}, "run_times": {"this_property": ["r²SCAN+rVV10 single point, 15 runs (spin-polarised): from 13 s (6 atoms, 64 k-points) to 68 s (24 atoms, 16 k-points) on 4 vCPUs (Intel Xeon), summing to 8.3 min.", "r²SCAN+rVV10 single point (24 atoms, 3×3×3 k-mesh, spin-polarised): 20 s on 16 vCPUs (Intel Xeon).", "UppASD, classical Heisenberg Monte Carlo temperature scan with the model's ground state and spin waves, 2 runs (2 spins and 18 couplings per cell, supercells of some thousands of spins): 51 s to 4.7 min each on 16 vCPUs (AMD EPYC).", "Together these used 2.1 vCPU-hours."]}}